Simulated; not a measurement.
{"formula": "Zr4NiSi4", "space_group": "C2/m", "property": "orbital make-up of the electronic states", "method": {"name": "r²SCAN, with Löwdin's projections of the states", "program": "our DFT code", "known_error": "In our tests on 61 crystals, our DFT code and VASP agreed within 0.05 eV on a centre and 1 point on a share nine times in ten, but another choice of orbitals often changes a share by 10 to 60% of itself, and typically moves a centre by 0.1 eV, or by 0.3 for an early metal's d and 0.7 for a metal's p."}, "notes": ["Our DFT code projects the states on free atoms' orbitals, made orthogonal by Löwdin's method, and our own script averages over energy, so counts and shares are approximate.", "A shell's centre is the mean energy of the middle 80% of its filled states, over all its element's atoms, and its marks are the means around their 10% and 90% points. Its count includes its share of the bonds, so a formally empty shell has one too.", "Energies are from the Fermi level, and states are counted down to −12 eV, or −17 for Zr 4d and Si 3p. A shell may have gaps between its marks, so its centre is a mean and needn't be a level. Weight in a distant band can pull a mark far out, and the centre too.", "Densities of states are of both spins, and are converged to about 5%, except beside narrow peaks and in dips. Those at the Fermi level are averaged over about 0.1 eV, so beside a steep edge they take in its tail.", "The rest of the states lies in shells that aren't named, such as most elements' outer s, or in no orbital, as between the atoms. Most metals' empty p shells aren't projected on, so their neighbours' counts and shares take in part of that weight."], "values": {"filled_shells": {"Zr 4d": {"electrons_per_atom": 3.2, "centre_eV": -2.19, "lower_mark_eV": -6.2, "upper_mark_eV": -0.5}, "Ni 3d": {"electrons_per_atom": 8.8, "centre_eV": -2.43, "lower_mark_eV": -3.9, "upper_mark_eV": -1.1}, "Si 3p": {"electrons_per_atom": 2.9, "centre_eV": -3.65, "lower_mark_eV": -7.3, "upper_mark_eV": -1.5}}, "states_at_the_fermi_level_per_eV_per_atom": 0.56, "mean_states_per_eV_per_atom_in_ranges_from_the_fermi_level": {"−1.5 to 0 eV": 0.65, "−0.3 to 0 eV": 0.4, "0 to 0.3 eV": 0.56, "0 to 1.5 eV": 0.39}, "shares_at_the_fermi_level_percent": {"Zr 4d": 66, "Ni 3d": 17, "Si 3p": 11, "the rest": 6}, "states_at_the_fermi_level_per_eV_per_atom_of_its_element": {"Zr 4d": 0.83, "Ni 3d": 0.84, "Si 3p": 0.14}}, "structure": {"cell": {"a": 9.854, "b": 3.734, "c": 8.625, "beta": 108.74}, "sites": [["Zr", "4i", 0.1101, 0, 0.3801], ["Zr", "4i", 0.2433, 0, 0.8447], ["Ni", "2a", 0, 0, 0], ["Si", "4i", 0.3898, 0, 0.3847], ["Si", "4i", 0.4674, 0, 0.1418]], "relaxed_in": "r²SCAN", "starting_structure": "a calculated one from the Open Quantum Materials Database"}, "ground_state": {"method": "r²SCAN", "program": "our DFT code", "energy_above_hull_meV_per_atom": 7, "magnetic_order": "none"}, "notes_on_the_results": {"notes": ["Within 1.5 eV of the Fermi level the density of states, per eV and atom and averaged over about 0.1 eV, is highest (0.98) at −1.35 eV. Within 1.5 eV of the Fermi level it is lowest (0.16) at +0.55 eV."]}, "run_times": {"this_property": ["Our DFT code, r²SCAN single point with density of states (9 atoms, 500 k-points, 2,888-point k-mesh for the density of states): 45 s on 16 vCPUs (AMD EPYC)."]}}